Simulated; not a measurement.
{"series": "Knocking O off a rearranged form of bare β-Ga₂O₃(010), from atom 79", "what_changes": "the kick's angle from the normal, at one azimuth", "about": "These values are gathered from the members' own records, and the series may have further members that aren't given here. A pair of members is compared in the methods that have both. The methods disagree on it if two put it in opposite orders, each by more than any stated margin, and it's otherwise too close to tell if one is within that margin. Signs are counted likewise. A percentage is null where the mean size is within the margin. Agreement between methods doesn't show that they're right.", "quantities": [{"quantity": "the least kick that takes it off, in eV", "methods_and_checks": ["Molecular dynamics in r²SCAN in VASP, on few k-points, with each threshold found to within 3%. Where surfaces are compared, each has one site, chosen for its few bonds to the host, and beside a foreign atom if any is. It needn't be the easiest site. A group's atoms all get the same velocity, and the threshold for a recoil of just one of them could be quite different. A sample was searched again in other functionals. Three thresholds in r²SCAN were checked against electron-beam damage. A threshold's largest part is the energy to free an atom, which was checked by 24 elements' cohesive energies, without zero-point or spin–orbit terms. In r²SCAN those are a mean of 0.36 eV (6%) off, and the differences between elements 0.51 eV (25%), of which 94% have the right sign. The three thresholds meet the marks that were set beforehand, and those differences miss theirs, of 20%. Neither check has a surface of this sort, so it's unchecked."], "members": [{"member": "0°", "r²SCAN": 8.06}, {"member": "25°", "note": "After a weaker kick it comes back while moving fast sideways, and might then bounce off.", "r²SCAN": 9.01}, {"member": "50°", "note": "After a weaker kick it comes back while moving fast sideways, and might then bounce off.", "r²SCAN": 9.18}]}, {"quantity": "the frozen removal energy, in eV", "methods_and_checks": ["In VASP, on few k-points. The energy to take the kicked atoms far away with every atom frozen, theirs and the slab's, as single points on the r²SCAN structure. The slab and the free atoms are each neutral, and each the lowest that a few starting spins led to. The other methods start from r²SCAN's electronic states, and only rVV10 has long-range dispersion. Nothing relaxes, so it's more than a desorption energy. It can't be measured."], "members": [{"member": "0°", "r²SCAN": 6.33, "r²SCAN+rVV10": 6.38, "PBEsol": 6.65, "RPBE": 5.84, "HSE06": 6.22}, {"member": "25°", "r²SCAN": 6.33, "r²SCAN+rVV10": 6.38, "PBEsol": 6.65, "RPBE": 5.84, "HSE06": 6.22}, {"member": "50°", "r²SCAN": 6.33, "r²SCAN+rVV10": 6.38, "PBEsol": 6.65, "RPBE": 5.84, "HSE06": 6.22}], "agreement": {"margin": 0.1, "all methods": {"on_each_member's_sign": {"agree": 3, "disagree": 0}, "on_each_pair's_order": {"agree": 0, "disagree": 0, "too_close_to_tell": 3}}, "r²SCAN+rVV10 against r²SCAN": {"on_each_member's_sign": {"agree": 3, "disagree": 0}, "on_each_pair's_order": {"agree": 0, "disagree": 0, "too_close_to_tell": 3}, "mean_difference": 0.05, "mean_absolute_difference_as_percent_of_the_mean_size": 0.8, "mean_absolute_difference_in_changes_between_members_as_percent_of_their_mean_size": null}, "PBEsol against r²SCAN": {"on_each_member's_sign": {"agree": 3, "disagree": 0}, "on_each_pair's_order": {"agree": 0, "disagree": 0, "too_close_to_tell": 3}, "mean_difference": 0.32, "mean_absolute_difference_as_percent_of_the_mean_size": 5.1, "mean_absolute_difference_in_changes_between_members_as_percent_of_their_mean_size": null}, "RPBE against r²SCAN": {"on_each_member's_sign": {"agree": 3, "disagree": 0}, "on_each_pair's_order": {"agree": 0, "disagree": 0, "too_close_to_tell": 3}, "mean_difference": -0.49, "mean_absolute_difference_as_percent_of_the_mean_size": 7.7, "mean_absolute_difference_in_changes_between_members_as_percent_of_their_mean_size": null}, "HSE06 against r²SCAN": {"on_each_member's_sign": {"agree": 3, "disagree": 0}, "on_each_pair's_order": {"agree": 0, "disagree": 0, "too_close_to_tell": 3}, "mean_difference": -0.11, "mean_absolute_difference_as_percent_of_the_mean_size": 1.7, "mean_absolute_difference_in_changes_between_members_as_percent_of_their_mean_size": null}}}]}